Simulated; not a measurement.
{"formula": "Y3GeN", "space_group": "Cmcm", "property": "magnetic moments under pressure", "method": {"name": "r²SCAN, from cells of slightly less and more volume with the shape and atoms relaxed, at 0 K", "program": "dft", "known_error": "In our tests of r²SCAN on three strongly magnetic metals, the net moment's fall with pressure was within 12% of the measured one in two of them, but three times too small in YFe₂, and in 29 crystals whose d ln m/d ln V was 1 or more, another meta-GGA found no magnetic order in half, and typically differed by a factor of two in the rest."}, "notes": ["The remaining notes are on the crystal's structure and ground state.", "r²SCAN can give a metal moments that are too large, or that the real one lacks, and can choose the wrong order."], "values": {"log_moment_slope_with_log_volume": -0.25, "hydrostatic_bulk_modulus_GPa": 93.6}, "structure": {"cell": {"a": 3.686, "b": 12.265, "c": 9.323}, "sites": [["Y", "4c", 0, 0.0562, 0.25], ["Y", "8f", 0, 0.3731, 0.0519], ["Ge", "4c", 0, 0.7462, 0.25], ["N", "4a", 0, 0, 0]], "relaxed_in": "r²SCAN", "starting_structure": "a calculated one from the Alexandria database"}, "ground_state": {"method": "r²SCAN", "program": "dft", "energy_above_hull_meV_per_atom": 81, "magnetic_order": "antiferromagnetic"}, "notes_on_the_results": {"notes": ["With 2% less and more volume (steps of 0.02 in ln V), and the shape and atoms relaxed, in the same magnetic order, the pressure changes by +1.95 and −1.80 GPa, which is a bulk modulus of 93.6 GPa. Each 1% of volume changes a by 0.34%, b by 0.40% and c by 0.27%.", "The integral of the spin density's size, which is 0.26 μB per atom, changes by +0.40% when squeezed and by −0.61% when stretched, so d ln m/d ln V is −0.25."]}, "run_times": {"this_property": ["r²SCAN relaxation in a fixed cell, 8 runs (20 atoms, 216 k-points, spin-polarised): from 36 s (2 steps) to 58 s (3 steps) on 16 vCPUs (AMD EPYC), summing to 6.1 min."]}}